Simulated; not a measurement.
{"formula": "Cr5O8", "space_group": "C2/m", "property": "plasma frequency and Fermi velocity", "method": {"name": "r²SCAN+U (U = 1 eV on Cr)", "program": "The DFT code and BoltzTraP2 26.3.1", "known_error": "In our tests on 28 metals, its plasma frequencies missed the measured ones by 13% in the median and were mostly too high, most of all in the magnets Fe and FeSn, at 1.7 and 2.6 times the measured."}, "notes": ["BoltzTraP2 interpolated the bands from 1166 irreducible k-points. The sums over the Fermi surface are at 300 K, without spin–orbit coupling. The plasma frequency is Drude's, unscreened. All electrons are taken to have one mean free path λ, which isn't calculated. Correlations that make electrons heavier are left out.", "These figures depend on the U, and this method can leave a real Mott insulator metallic.", "These are the figures of the magnetic order that is given, and can change much with that order.", "The remaining notes are on the crystal's structure and ground state.", "r²SCAN+U can choose the wrong magnetic order, or give one to a crystal that really has none."], "caution": "The crystal's structure or ground state is in some doubt; see the notes after the results.", "values": {"plasma_frequency_eV": 1.22, "rms_fermi_velocity_1e5_m_per_s": 1.11, "resistivity_times_mean_free_path_1e-16_ohm_m2": 39.0, "lowest_plasma_frequency_eV": 0.75, "highest_plasma_frequency_eV": 1.68, "resistivity_times_mean_free_path_along_best_axis_1e-16_ohm_m2": 22.6, "resistivity_times_mean_free_path_along_worst_axis_1e-16_ohm_m2": 81.2, "spin_polarisation_of_current_percent": 100}, "structure": {"cell": {"a": 9.177, "b": 5.837, "c": 4.773, "beta": 89.57}, "sites": [["Cr", "2a", 0, 0, 0], ["Cr", "4h", 0, 0.2522, 0.5], ["Cr", "4i", 0.2769, 0, 0.9871], ["O", "4i", 0.1163, 0, 0.3294], ["O", "4i", 0.3983, 0, 0.6741], ["O", "8j", 0.1323, 0.2323, 0.8375]], "relaxed_in": "r²SCAN+U (U = 1 eV on Cr)", "starting_structure": "a guess, made by putting other elements into another crystal's structure, and relaxing or resizing it with learned potentials"}, "ground_state": {"method": "r²SCAN+U", "program": "dft", "energy_above_hull_meV_per_atom": 80, "magnetic_order": "ferrimagnetic"}, "notes_on_the_results": {"notes": ["The plasma frequency is 1.68 eV at 29° from the normal to the ab plane, 1.03 along b and 0.75 along [101], with a root mean square of 1.22.", "The resistivity times λ is 22.6 × 10⁻¹⁶ Ω m² at 27° from the normal to the ab plane, 49.0 along b and 81.2 along [101], with a harmonic mean of 39.0.", "The mean plasma frequency is 1.22 eV for the majority spin and 0.00 eV for the minority spin, which add in squares. In these sums the two spins have 0.45 and 0.00 states per eV and atom. With one relaxation time, the current's spin polarisation is 100%, in favour of the majority spin.", "The remaining notes are on the crystal's structure and ground state.", "The crystal's relaxation moved far from the starting structure.", "The crystal comes out as a metal with its U, which suits insulators: a U favours moments, and an order of charges or orbitals that would open a gap can be missed."]}, "run_times": {"this_property": ["r²SCAN+U single point with band energies, 6 runs (13 atoms, 672 k-points, spin-polarised): from 24 s (bands at 164 k-points) to 88 s (bands at 583 k-points) on 16 vCPUs, summing to 4.3 min.", "BoltzTraP2, band interpolation and Boltzmann transport, 3 runs (13 atoms, 3 bands): from 4 s (164 irreducible k-points) to 10 s (1,166 irreducible k-points) on 4 vCPUs (AMD EPYC), summing to 18 s.", "Together these used 70 vCPU-minutes."]}}